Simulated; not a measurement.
{"film": "amorphous In–Ga–Zn oxide (In:Ga:Zn = 5:1:6)", "defect": "one added H", "series": "Added H atoms in amorphous In–Ga–Zn oxide (In:Ga:Zn = 5:1:6), from site to site", "method": "Plane-wave PAW DFT in our DFT code, at the one k-point (¼, ¼, ¼) and at the film's own fixed lattice. r²SCAN found the structures, with the middle of a smooth cutoff at 330 eV in the searches and then at 540 eV. HSE06, DD-PBE0 and HISS are single points at those structures, at 510 eV. DD-PBE0 has 1/ε∞ = 0.256 of exact exchange, by the film's calculated ε∞, and HISS is a double range-separated hybrid. An even number of electrons was relaxed without spin, and then tested for a lower magnetic state in r²SCAN, but in the hybrids only at saddles with a narrow gap. \"HSE06, relaxed\" is no single point, but has each structure converged again in HSE06. At each charge DFT relaxed starting structures about the site, and for a full shell that stayed there a learned potential proposed more. The lowest form at the site was taken, which needn't be the lowest in the cell. Where hops were searched, it then settled, step by step, into any lower minimum that it reaches with its electrons kept, either over less than 0.2 eV or, if that minimum is no hop away, by a way no higher than its lowest hop. Values are for the settled form unless they say otherwise. H was searched throughout one sphere, of radius 3.5 Å about an O, so its forms lie at different places. At +1 it's a hydroxyl. At −1 it was searched as H⁻ on metal, and separately as a hydroxyl beside two electrons that metals trap within 4.2 Å of the H, and a level takes the lower of those in each method unless it says otherwise. That second search mostly began by drawing two metals together as the O between them made way. It had no learned potential, hops or settling, so how fast its form arises is unknown, and charge 0 wasn't started from it. A formation energy has the Fermi level at the conduction edge, counts O from ½O₂ and H from ½H₂ at rest, and has Kumagai and Oba's correction for a charge's images. A level (q/q′) is the Fermi level at which those charges tie. Levels are counted from the same method's conduction edge in the perfect cell, with its atoms at rest, so a negative one is in the gap and a positive one in the band. That edge is at Γ, from a 2×2×2 mesh. Electrons that spread over more than a quarter of the atoms are the band's, and give no value. Atoms' shares and charges, lengths and harmonic wavenumbers are r²SCAN's. A free energy adds the ideal gas and three modes for each atom that comes or goes, and no other change in the film's vibrations or edges. To see whether the glass itself had relaxed, each full shell's form was undone, with any missing O put back in the best of up to 25 holes. A form one hop away wasn't, and may include such a gain. It's the end of one of the lowest few hops, and others may end lower. In, Ga and Zn count as bonded to O within 2.65, 2.35 and 2.5 Å, and to H within 2.45, 2.2 and 2.25. A bond to O is broken or made if it passes that by 0.15 Å on both sides. Coordinates are in Å from the O, the vacant site, the H or the middle of two H.", "film's_making": "The film is modelled by 7 cubic, periodic and stoichiometric cells of 162 atoms, with no surface and no hydrogen of their own. A learned potential cooled each from a melt, at 10 K/ps from 1,900 to 700 K, at no pressure. 1 more of this film's cells was dropped for beginning to crystallise. r²SCAN relaxed the cells to zero pressure, though a cube keeps a shear stress of about 1 GPa, and aged them: it put a vacancy (neutral, and +2) or a proton at each O, or a hydride beside each metal atom, relaxed, undid that and relaxed again, and kept any form that was over 0.04 eV lower with no O–O or metal–metal bond. A wider search can still find lower ones. A sputtered or ALD film isn't made so, and its structure may differ.", "known_errors": "At 34 sites r²SCAN's search was repeated with twice the effort and another seed. Of their 60 forms, 49 kept their energy within 0.05 eV. Seven came out lower, by up to 0.4 eV (about 30% of r²SCAN's gap), and four higher, by up to 0.75. Forms in five compositions were relaxed again in cells eight times as large, in r²SCAN at the lower cutoff and with no new search. Some bare vacancies then gave their electrons to the band, and fell by 0.4 to 1.5 eV (30% of r²SCAN's gap or more), so the small cell can hold forms that a film wouldn't. They were all three neutral ones whose filled level lay within 0.3 eV of the conduction edge, three of 13 from there to 0.7, and seven of nine at +1 within 0.6, but none of 13 deeper forms. With electrons kept at the defect, 39 levels moved by 0.05 eV (root mean square; 4% of that gap), and 81 formation energies by 0.06, but 20 others, in which more than five atoms move over 0.5 Å, by 0.18 (15%). At the same structures, 16 r²SCAN levels differed in VASP by 0.04 eV, and 40 formation energies by 0.07 (root mean squares; 3 and 5% of the gap). From each method's conduction edge, 29 levels lay on average 0.57 eV higher in r²SCAN than in the RPA with G₀W₀'s edge, and 0.40 higher in HSE06 (19 and 14% of G₀W₀'s gap). DD-PBE0's and HISS's differed from the RPA's by 2 and 5% of it (root mean squares), though their gaps are 17% wider. Those tests were made before the hydroxyl was searched at −1. With about twice the starts its energy stayed within 0.05 eV at 17 of 24 sites, fell at six, by up to 0.3 eV (about 25% of r²SCAN's gap), and rose at one, by 0.4. A site then also starts from the whole cell's other minima, which lowered about one in eight, by a median of 0.3 eV and up to 1.2. Others may be missed by as much. In cells eight times as large, 20 forms with two electrons trapped beside one H were relaxed again too. Five of the nine whose filled level lay over r²SCAN's conduction edge or within 0.3 eV of it gave them to the band, but none of 11 deeper ones. With their electrons kept, their levels moved by 0.05 eV (root mean square; 3% of r²SCAN's gap). With the hydroxyl, 13 r²SCAN levels differed in VASP by 0.02 eV (2% of the gap), and 11 lay on average 0.57 eV over the RPA's, HSE06's 0.36 over, DD-PBE0's 0.04 under and HISS's 0.06 over (19, 12, 1 and 2% of G₀W₀'s gap). The correction for images puts its whole charge at the H, which by a model of two point charges lowers its level by about 0.02 eV.", "lab_check": "We found no measured thermodynamic level or formation energy of this defect in an amorphous film, so those and their trends with composition are unchecked. r²SCAN and HSE06 make H a shallow donor in crystalline ZnO, In₂O₃ and β-Ga₂O₃, as H or muonium is observed to be, while DD-PBE0 and HISS put its (+1/−1) level 0.3 eV under β-Ga₂O₃'s conduction edge. In dense amorphous InGaZnO₄ each method makes the lowest H⁺ stabler than the lowest H⁻ up to the conduction edge, in all eight cells, and in HSE06 no neutral atom was stable at any of 58 sites, as measured carriers and muons imply. A hydroxyl beside two trapped electrons, which was searched after that check, is stabler than the cell's lowest H⁺ at the edge in one of them in DD-PBE0 and HISS, and in none in r²SCAN or HSE06. With no bar set, H⁻'s filled level there (at the 50 or so sites where it stood out from the valence band) was on average 27% shallower in HSE06 than a measured state that grows with H but may be OH's, and 3 to 6% deeper in HISS and DD-PBE0. Five of hydrogen's harmonic wavenumbers in crystalline ZnO and In₂O₃ were 5.3% from measured ones in r²SCAN (root mean square, with the stretches' anharmonicity taken out), which just misses our bar of 5%. HSE06's gap of amorphous InGaZnO₄ is 21% under measured ones, and DD-PBE0's and HISS's are 8 to 9% over.", "cell": {"atoms": "In30 Ga6 Zn36 O90", "side_Å": 12.75, "film's_density_g/cm³": 6.14}, "site": "cell 6, site 120, an O that was chosen at random, apart from its cell's others", "cell's_gap_eV": {"r²SCAN": 1.11, "HSE06": 2.22, "DD-PBE0": 2.97, "HISS": 3.1, "HSE06, relaxed": 2.29}, "calculated_static_permittivity_in_the_correction": 13.6, "charges": [{"charge": "+1", "starting_structures": "55, of which 9 went to another place or bonding", "hydrogen_is": "a hydroxyl", "hydrogen": [{"nearest_O_Å": 0.991, "next_O_Å": 1.85, "between_those_O_Å": 2.81, "nearest_O's_metals": "In at 2.12 Å (5 O), In at 2.14 Å (5 O), In at 2.63 Å (6 O)", "Bader_charge_e": 0.64}], "from_the_chosen_site_Å": 2.84, "film's_change": {"furthest_move": "O by 0.51 Å", "move_over_0.5_Å": "1 O"}, "atoms_within_3.5_Å_xyz": "H 0.00 0.00 0.00; O 0.46 -0.32 -0.82; O -1.14 0.89 1.15; Ga -0.31 2.48 0.84; In 0.17 0.98 -2.46; O -0.76 -2.55 0.76; In 2.44 -1.11 -0.95; O -2.65 -0.77 -0.83; In -1.12 -2.37 -1.24; O -0.09 2.71 -1.03; O 1.29 2.36 1.73; Zn -1.38 0.01 2.95; In -3.16 0.76 0.59; O -1.05 -1.36 -3.05", "H's_wavenumbers_cm⁻¹": [3232, 994, 849], "formation_energy_eV": {"r²SCAN": -1.12, "HSE06": -0.92, "DD-PBE0": -0.6, "HISS": -0.58, "HSE06, relaxed": -0.87}, "of_which_the_images'_correction_in_r²SCAN_eV": 0.11, "to_add_for_a_free_energy_eV": {"for its H, against 0.05 bar of H₂": {"100 °C": 0.43}}}, {"charge": "0", "searched_without": "any start from the hydroxyl beside trapped electrons, which with one electron may be a form too, and the lowest", "starting_structures": "2, of which 2 gave electrons to the conduction band", "no_form": "r²SCAN found none here, and the hybrids weren't tried."}, {"charge": "−1", "searched_as": "H⁻ on metal", "starting_structures": "45, of which 11 went to another place or bonding and 14 gave electrons to the conduction band", "hydrogen_is": "H on metal", "hydrogen": [{"nearest_O_Å": 2.621, "its_metals": "Zn at 1.58 Å (3 O)", "Bader_charge_e": -0.39}], "from_the_chosen_site_Å": 2.5, "film's_change": {"furthest_move": "Zn by 1.90 Å", "move_over_0.5_Å": "3 Zn and 1 O", "bonds_broken": "1 In–O and 5 Zn–O", "bonds_made": "2 In–O and 4 Zn–O"}, "atoms_within_3.5_Å_xyz": "H 0.00 0.00 0.00; Zn 0.91 1.24 0.33; In 1.28 -0.19 -2.24; O -0.64 0.52 -2.49; O -1.86 -1.81 -0.60; Zn -1.44 -1.87 1.35; O 2.06 0.39 1.75; O 2.11 -1.61 -0.84; O -1.31 -0.37 2.52; O 2.22 1.42 -1.30; Ga 2.81 -1.03 0.79; Zn 0.52 0.34 3.04; In 0.10 -3.02 -0.87; O 0.39 3.11 0.44; O 0.12 -3.00 1.28; Zn -2.55 0.92 1.87; O -2.48 2.18 0.34; In -2.01 -1.18 -2.55", "H's_wavenumbers_cm⁻¹": [1713, 630, 508], "highest_filled_Kohn–Sham_level_with_over_8%_on_H,_where_near_or_over_the_valence_edge_eV": {"r²SCAN": -0.83, "HSE06": -1.7, "DD-PBE0": -2.44, "HISS": -2.48, "HSE06, relaxed": -1.74}, "formation_energy_eV": {"r²SCAN": 1.78, "HSE06": 1.73, "DD-PBE0": 1.4, "HISS": 1.45, "HSE06, relaxed": 1.7}, "of_which_the_images'_correction_in_r²SCAN_eV": 0.08, "a_lower_form_one_hop_away": {"hop": "H moves among the metals", "barrier_in_r²SCAN_eV": 0.5, "formation_energy_eV": {"r²SCAN": 1.54, "HSE06": 1.41, "DD-PBE0": 1.08, "HISS": 1.06, "HSE06, relaxed": 1.36}}, "to_add_for_a_free_energy_eV": {"for its H, against 0.05 bar of H₂": {"100 °C": 0.29}}}, {"charge": "−1", "searched_as": "a hydroxyl beside two trapped electrons", "starting_structures": "103, of which 60 gave electrons to the conduction band, 8 went to another place or bonding and 5 trapped their charge elsewhere in the film", "hydrogen_is": "a hydroxyl", "hydrogen": [{"nearest_O_Å": 0.968, "next_O_Å": 2.08, "between_those_O_Å": 2.98, "nearest_O's_metals": "Zn at 2.11 Å (5 O), In at 2.15 Å (5 O)", "Bader_charge_e": 0.58}], "trapped_electrons": {"of_the_highest_filled_level": "In with 4 O has 25% (and gains 0.76 e), In with 5 O has 11% (and gains 0.27 e)", "closest_of_those_metals": "In–In at 2.84 Å, against 3.34 in the perfect film"}, "from_the_chosen_site_Å": 2.64, "film's_change": {"furthest_move": "O by 2.10 Å", "move_over_0.5_Å": "1 O and 1 Zn", "bonds_broken": "2 In–O and 1 Zn–O", "bonds_made": "1 In–O and 2 Zn–O"}, "atoms_within_3.5_Å_xyz": "H 0.00 0.00 0.00; O 0.92 -0.29 0.06; O -1.59 1.27 0.46; O -1.20 -2.36 -0.18; Zn 2.33 1.23 0.48; In 1.79 -0.72 -1.85; Ga -0.64 2.73 0.01; Zn -1.78 0.24 2.16; O 1.02 2.62 0.80; O -0.63 -1.09 2.88; Zn -0.82 -2.62 1.78; In -0.03 1.07 -3.10; O 2.74 -0.25 2.05; O -2.92 -0.52 -1.72; Zn 1.20 -0.36 3.25", "H's_wavenumbers_cm⁻¹": [3670, 816, 691], "trapped_electrons'_Kohn–Sham_level_eV": {"r²SCAN": -0.06, "HSE06": -0.58, "DD-PBE0": -1.27, "HISS": -1.07, "HSE06, relaxed": -0.69}, "formation_energy_eV": {"r²SCAN": 1.06, "HSE06": 0.88, "DD-PBE0": 0.56, "HISS": 0.67, "HSE06, relaxed": 0.84}, "of_which_the_images'_correction_in_r²SCAN_eV": 0.08, "to_add_for_a_free_energy_eV": {"for its H, against 0.05 bar of H₂": {"100 °C": 0.44}}, "relaxed_at_+1,_in_r²SCAN_at_the_lower_cutoff": {"over_the_form_given_at_+1_eV": 0.05, "film's_furthest_atom_from_its_first_place_Å": 0.64}}], "level_(+1/−1)_from_the_conduction_edge_eV": {"r²SCAN": 1.09, "HSE06": 0.9, "DD-PBE0": 0.58, "HISS": 0.63, "HSE06, relaxed": 0.86}, "that_level_with_each_form_at_−1_eV": {"searched as H⁻ on metal": {"r²SCAN": 1.45, "HSE06": 1.32, "DD-PBE0": 1.0, "HISS": 1.02, "HSE06, relaxed": 1.29}, "searched as a hydroxyl beside two trapped electrons": {"r²SCAN": 1.09, "HSE06": 0.9, "DD-PBE0": 0.58, "HISS": 0.63, "HSE06, relaxed": 0.86}}, "that_level_with_the_lower_forms_one_hop_away_eV": {"r²SCAN": 1.09, "HSE06": 0.9, "DD-PBE0": 0.58, "HISS": 0.63, "HSE06, relaxed": 0.86}, "stable_charge_at_the_conduction_edge,_before_any_hop": {"r²SCAN": "+1", "HSE06": "+1", "DD-PBE0": "+1", "HISS": "+1", "HSE06, relaxed": "+1"}, "those_methods_agree_on_it": true, "notes": ["In the first form at −1, the film doesn't go back once the defect is undone, but in r²SCAN stays 0.13 eV over where it began.", "In the second form at −1, in r²SCAN, the highest filled level lies over the conduction edge or within 0.3 eV of it, so in a larger cell the band may take its electrons."], "note_on_the_runs": "A run of rough relaxations has up to four, with the time of all and the steps of the longest.", "run_times": ["rough r²SCAN relaxations of a search, in our DFT code, 32 runs (162 to 163 atoms): 48 to 471 s each on 8 vCPUs (AMD EPYC).", "relaxations with a learned potential, and not DFT, 2 runs (163 atoms): 7 to 8 s each on one shared H100.", "r²SCAN relaxation and single point, in our DFT code, 5 runs (162 to 163 atoms): 139 to 644 s each on 8 vCPUs (AMD EPYC, Intel Xeon).", "single points in HSE06, DD-PBE0, HISS, with the search for lower states, in our DFT code, 3 runs (162 to 163 atoms): 36 to 60 s each on one H200.", "HSE06 relaxation and single point, in our DFT code, 3 runs (162 to 163 atoms): 20 to 27 s each on one H200.", "r²SCAN force constants by finite differences, in our DFT code, 3 runs (163 atoms): 148 to 353 s each on 8 vCPUs (AMD EPYC).", "the molecule H₂ in each method, in our DFT code (2 atoms): 73 s on one H200.", "rough r²SCAN relaxations of a search, in our DFT code, 28 runs (162 to 163 atoms): 177 to 2,654 s each on 4 vCPUs (AMD EPYC, Intel Xeon).", "single points in HSE06, DD-PBE0, HISS, with the search for lower states, in our DFT code (163 atoms): 1,011 s on 16 vCPUs (Intel Xeon).", "HSE06 relaxation and single point, in our DFT code (163 atoms): 1,080 s on 16 vCPUs (Intel Xeon).", "single points in r²SCAN, HSE06, DD-PBE0, HISS, with the search for lower states, in our DFT code (162 atoms): 116 s on one H200.", "single points in HSE06, with the search for lower states, in our DFT code (162 atoms): 39 s on one H200."]}